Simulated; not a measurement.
{"formula": "HfZr6Zn5", "space_group": "Immm", "property": "Bader charges", "method": {"name": "r²SCAN, with Bader's analysis of the density", "program": "our DFT code", "known_error": "In our tests on over 100 crystals, our DFT code's and VASP's mean charges of an element differed by 0.01 e in the median, and by about 0.3 e at most, in perchlorates, where our DFT code's match a calculation with all the electrons."}, "notes": ["A Bader charge is not an oxidation state: in a salt it's usually smaller, and in an alloy it also counts how the atoms share the space.", "Our own script averages the atoms' charges, and gives any maximum of the density on a bond between two like atoms of a non-metal or metalloid to those atoms.", "Electrons between the atoms, as in an electride, count as an atom's unless the density has a maximum there.", "The values leave out spin–orbit coupling."], "structure": {"cell": {"a": 4.448, "b": 7.688, "c": 13.412}, "sites": [["Hf", "2a", 0, 0, 0], ["Zr", "4h", 0, 0.2303, 0.5], ["Zr", "8l", 0, 0.2589, 0.1685], ["Zn", "2d", 0.5, 0, 0.5], ["Zn", "4i", 0, 0, 0.3246], ["Zn", "4j", 0.5, 0, 0.156]], "relaxed_in": "r²SCAN", "starting_structure": "a calculated one from the Alexandria database"}, "values": {"mean_charges_e": {"Hf": 0.09, "Zr": 0.9, "Zn": -1.1}, "mean_basin_volumes_Å3": {"Hf": 21.0, "Zr": 17.7, "Zn": 20.5}}, "ground_state": {"method": "r²SCAN", "program": "our DFT code", "energy_above_hull_meV_per_atom": 76, "magnetic_order": "none"}, "run_times": {"this_property": ["Our DFT code, r²SCAN single point with Bader charges (12 atoms, 432 k-points): 14 s on 16 vCPUs (AMD EPYC)."]}}